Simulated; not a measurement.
{"formula": "Zr2Co", "space_group": "I4/mcm", "property": "orbital make-up of the electronic states", "method": {"name": "r²SCAN, with Löwdin's projections of the states", "program": "our DFT code", "known_error": "In our tests on 61 crystals, our DFT code and VASP agreed within 0.05 eV on a centre and 1 point on a share nine times in ten, but another choice of orbitals often changes a share by 10 to 60% of itself, and typically moves a centre by 0.1 eV, or by 0.3 for an early metal's d and 0.7 for a metal's p."}, "notes": ["Our DFT code projects the states on free atoms' orbitals, made orthogonal by Löwdin's method, and our own script averages over energy, so counts and shares are approximate.", "A shell's centre is the mean energy of the middle 80% of its filled states, over all its element's atoms, and its marks are the means around their 10% and 90% points. Its count includes its share of the bonds, so a formally empty shell has one too.", "Energies are from the Fermi level, and states are counted down to −12 eV, or −17 for Zr 4d. A shell may have gaps between its marks, so its centre is a mean and needn't be a level. Weight in a distant band can pull a mark far out, and the centre too.", "Densities of states are of both spins, and are converged to about 5%, except beside narrow peaks and in dips. Those at the Fermi level are averaged over about 0.1 eV, so beside a steep edge they take in its tail.", "The rest of the states lies in shells that aren't named, such as most elements' outer s, or in no orbital, as between the atoms. Most metals' empty p shells aren't projected on, so their neighbours' counts and shares take in part of that weight.", "The remaining notes are on the crystal's structure and ground state.", "r²SCAN puts the magnetic metals Cr, Fe and Co too low in energy beside many of their compounds, so one that has been made can seem unstable, most of all where that element is among its competing phases.", "r²SCAN can give a metal moments that are too large, or that the real one lacks, and can choose the wrong order."], "caution": "The crystal's structure or ground state is in some doubt; see the notes after the results.", "structure": {"cell": {"a": 6.318, "c": 5.598}, "sites": [["Zr", "8h", 0.1752, 0.6752, 0], ["Co", "4a", 0, 0, 0.25]], "relaxed_in": "r²SCAN", "starting_structure": "a measured one from the Crystallography Open Database"}, "values": {"filled_shells": {"Zr 4d": {"electrons_per_atom": 3.1, "centre_eV": -1.76, "lower_mark_eV": -3.5, "upper_mark_eV": -0.4}, "Co 3d": {"electrons_per_atom": 7.8, "centre_eV": -2.15, "lower_mark_eV": -3.2, "upper_mark_eV": -1.1}}, "states_at_the_fermi_level_per_eV_per_atom": 0.85, "mean_states_per_eV_per_atom_in_ranges_from_the_fermi_level": {"−1.5 to 0 eV": 1.19, "−0.3 to 0 eV": 0.78, "0 to 0.3 eV": 1.0, "0 to 1.5 eV": 1.19}, "shares_at_the_fermi_level_percent": {"Zr 4d": 63, "Co 3d": 21, "the rest": 15}, "states_at_the_fermi_level_per_eV_per_atom_of_its_element": {"Zr 4d": 0.8, "Co 3d": 0.54}}, "ground_state": {"method": "r²SCAN", "program": "our DFT code", "energy_above_hull_meV_per_atom": 46, "magnetic_order": "antiferromagnetic"}, "notes_on_the_results": {"notes": ["Within 1.5 eV of the Fermi level the density of states, per eV and atom and averaged over about 0.1 eV, is highest (2.07) at −1.45 eV. Within 1.5 eV of the Fermi level it is lowest (0.75) at −0.15 eV.", "The remaining notes are on the crystal's structure and ground state.", "Learned potentials relaxed some other structures of this formula and put them higher, and DFT didn't calculate them, so one may still be lower.", "In its magnetic order, a distortion strains the crystal by up to 0.2%, which is averaged out in the structure that is given."]}, "run_times": {"this_property": ["Our DFT code, r²SCAN single point with density of states (12 atoms, 256 k-points, 1,568-point k-mesh for the density of states, spin-polarised): 49 s on 16 vCPUs (AMD EPYC)."]}}